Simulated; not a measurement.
{"formula": "Ce2Br5Cl", "space_group": "Pm", "property": "band gap", "method": {"name": "HSE06, without phonons or spin–orbit coupling", "program": "dft", "known_error": "We have no test on such magnets, and in our tests on 44 magnetic insulators of 3d metals HSE06 missed the measured gap by 0.7 eV on average."}, "notes": ["The least direct gap is taken within one spin.", "Coordinates of k are in the reciprocal axes of the conventional cell.", "The remaining notes are on the crystal's structure and ground state.", "r²SCAN+U can choose the wrong magnetic order, or give one to a crystal that really has none."], "caution": "The crystal's structure or ground state is in some doubt; see the notes after the results.", "values": {"band_gap_eV": 4.38, "gap_type": "indirect, but nearly direct", "valence_top_at": "Γ", "conduction_bottom_at": "zone-boundary point k = (0.5, 0.5, 0)", "least_direct_gap_eV": 4.39, "least_direct_gap_at": "Γ", "sizes_of_the_largest_moments_within_atomic_spheres_μB": {"Ce": 0.99}}, "structure": {"cell": {"a": 7.901, "b": 4.404, "c": 7.986, "beta": 118.58}, "sites": [["Ce", "1a", 0, 0, 0], ["Ce", "1b", 0.3296, 0.5, 0.6681], ["Br", "1a", 0.0481, 0, 0.4318], ["Br", "1a", 0.3682, 0, 0.9494], ["Br", "1a", 0.5856, 0, 0.6341], ["Br", "1b", 0.2788, 0.5, 0.2518], ["Br", "1b", 0.7525, 0.5, 0.037], ["Cl", "1b", 0.9864, 0.5, 0.7518]], "relaxed_in": "r²SCAN+U (U = 1 eV on Ce)", "starting_structure": "a calculated one from the Open Quantum Materials Database"}, "ground_state": {"method": "r²SCAN+U", "program": "dft", "energy_above_hull_meV_per_atom": 4, "band_gap_eV": 1.93, "magnetic_order": "ferromagnetic", "kind_of_order_is_decided_in_this_method": false}, "notes_on_the_results": {"notes": ["Both edges belong to the majority spin.", "The remaining notes are on the crystal's structure and ground state.", "The magnetic order is undecided, since the lowest states are too close to rank with confidence.", "The gap depends on the order: in r²SCAN+U and on the same k-points, another state, with opposed spins and no net moment, has a gap that is 0.08 eV wider."]}, "run_times": {"this_property": ["HSE06 single point with band energies, with its SCF unconverged (8 atoms, 45 k-points, bands at 9 k-points, spin-polarised): 22 s on 16 vCPUs (AMD EPYC).", "HSE06 single point with band energies (8 atoms, 45 k-points, bands at 9 k-points, spin-polarised): 11 min on 16 vCPUs (AMD EPYC).", "Together these used 3.0 vCPU-hours."]}}